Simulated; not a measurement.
{"title": "H₂S(g) → SH* + H*, at an adatom and the nearest rest atom (bare Si and bare Si) on Si(111)-2×2 with adatoms", "sort": "dissociative adsorption", "process": "epitaxy on Si from the vapour, or its doping, pretreatment or contamination", "equation": "H₂S(g) → SH* + H*", "surface": "Si(111)-2×2 with adatoms: one adatom over a second-layer atom (the T4 site) and one rest atom in each 2×2 unit, as a model of the clean face's larger reconstruction. It is clean. The site is an adatom and the nearest rest atom (Si and Si), which are bare. In the equation, * marks a group on the surface.", "molecules": ["hydrogen sulfide"], "series": [{"series": "dissociative adsorption, as the reaction changes (crystal: Si; face: (111)-2×2 with adatoms; cover of the other sites: none; at an adatom and the nearest rest atom (bare Si and bare Si))", "what_changes": "the reaction", "here": "H₂S(g) → SH* + H*"}, {"series": "dissociative adsorption, as the face changes (reaction: H₂S(g) → SH* + H*; crystal: Si; cover of the other sites: none)", "what_changes": "the face", "here": "(111)-2×2 with adatoms, at an adatom and the nearest rest atom (bare Si and bare Si)"}, {"series": "dissociative adsorption, as the crystal changes (reaction: H₂S(g) → SH* + H*; face: (111)-2×2 with adatoms; cover of the other sites: none; site: an adatom and the nearest rest atom)", "what_changes": "the crystal", "here": "Si, at an adatom and the nearest rest atom (bare Si and bare Si)"}], "method": {"slab": "The slab has 8 atomic layers, and was built at the bulk's r²SCAN+rVV10 lattice constants. Its lowest two layers are held, as is the underside's ending of H. The top's reconstruction and cover were chosen, and weren't tested against others. For this record DFT relaxed all but the 36 held atoms of the slab's 111 (Si₉₉H₁₂), in a periodic cell of 13.31 by 13.31 Å at 60° (1.54 nm²) that is 27.5 Å high.", "dft": "Plane-wave PAW DFT in our DFT code, with a cutoff of 510 eV (around which the plane waves fade out), a 2×2 mesh of k-points shifted from Γ by 0.5 and 0.5 of a step, Gaussian smearing of 0.02 eV and a dipole correction. Each gas is one molecule in a box, at the same cutoff. Structures were converged on r²SCAN+rVV10's own forces, to 0.03 eV/Å unless a doubt says otherwise, by our optimiser, in which a learned potential only chooses the next point. Each energy is then a single point with a search for lower electronic states, magnetic ones included. The values in HSE06-D3(BJ), rev-vdW-DF2 and RPBE are such single points on r²SCAN+rVV10's structures, and not those methods' own minima or saddles. RPBE has no dispersion term, so can put a state that dispersion binds, as it does a large adsorbed molecule, far too high.", "search": "Paths were searched with the potential PET-MAD (PET-MAD-S 1.6, learned from r²SCAN without spin), with D3(BJ) added. From 4 choices of reacting atoms it relaxed 96 poses with the bonds half made, tried to climb from 6 of them to saddles, and drove the bonds from 10 other starts, and found 16 paths, repeats included. The choices were of these sorts: SH goes to the Si adatom and H to the Si rest atom; SH goes to the Si rest atom and H to the Si adatom. 2 of the lowest paths were then tried in DFT. The record gives one that runs downhill from the gas if there is one, and otherwise the lowest, preferring those without side reactions. Each saddle has a negative curvature in DFT, and was followed down on both sides. A lower path, or another reaction altogether, may exist. Any barrier between the gas and the path's start wasn't searched for in DFT.", "zero_point_terms": "They are harmonic, from the vibrations of 12 atoms at and around the reacting bonds, with all the others held. Each is for r²SCAN+rVV10's own states, and needn't suit a method whose value is between others.", "warnings": "The optimiser's points go through the program's interface for dynamics, which can warn of a trajectory's energy whenever the search jumps to an unrelated structure. A real change of electronic state at a given structure shows against its single point, and is then listed as a doubt."}, "known_errors": ["This sort of step missed our check against measurements. Against 3 measured activation energies of hydrides' and HCl's sticking on Si(001) and Ge(001), with zero-point terms added and the lowest of our mechanisms for each, r²SCAN+rVV10 was off by 0.33 eV on average (98% of their mean size), and too low in each. On the same structures the error was 0.26 eV (77%) in HSE06-D3(BJ), 0.21 eV (62%) in rev-vdW-DF2, 0.19 eV (57%) in RPBE. An apparent activation energy of sticking is only a rough measure of the saddle's energy from the gas.", "In 94 random steps of this kind, a second search with two to four times the tries found a path more than 0.1 eV lower, or one with no barrier, in 6, where barriers averaged 1.0 eV. Six slower ones hadn't ended, and neither search can find a mechanism that wasn't among its routes.", "On our structures, mostly of non-metals, VASP's single points repeated 133 of r²SCAN+rVV10's barriers to 0.008 eV on average (1% of their mean size), and 159 reaction energies to 0.012 eV (1%). A finer k-mesh moved such values by under 0.01 eV on average (under 1%), and by 0.17 eV at most.", "Energies are electronic ones, extrapolated to no smearing, with no zero-point, thermal or entropy terms and no spin–orbit coupling. They hold for this slab and coverage, and the slab's size wasn't varied for this case."], "reacting_bonds": {"site_and_mechanism": "SH goes to the Si adatom and H to the Si rest atom", "bonds_to_form": ["S112–Si110", "H113–Si3"], "bonds_to_break": ["S112–H113"]}, "outcome": "One saddle was found on the path.", "values": [{"quantity": "barrier", "definition": "The energy of the saddle less that of the path's start.", "eV": {"r²SCAN+rVV10": 0.01, "HSE06-D3(BJ)": 0.01, "rev-vdW-DF2": 0.01, "RPBE": 0.05}, "agreement": "The slab's 3 methods with dispersion span 0.00 eV.", "zero_point_term_to_add_eV": {"r²SCAN+rVV10": -0.03}}, {"quantity": "saddle's energy from the gas", "definition": "The energy of the saddle less that of the reactants apart. It's negative where the saddle lies below the gas's level.", "eV": {"r²SCAN+rVV10": -0.37, "HSE06-D3(BJ)": -0.47, "rev-vdW-DF2": -0.35, "RPBE": -0.02}, "agreement": "The slab's 3 methods with dispersion agree on the sign, and span 0.12 eV, or 32% of r²SCAN+rVV10's value.", "zero_point_term_to_add_eV": {"r²SCAN+rVV10": 0.03}}, {"quantity": "reverse barrier", "definition": "The energy of the saddle less that of the path's end.", "eV": {"r²SCAN+rVV10": 1.96, "HSE06-D3(BJ)": 1.96, "rev-vdW-DF2": 1.73, "RPBE": 1.84}, "agreement": "The slab's 3 methods with dispersion span 0.23 eV, or 12% of r²SCAN+rVV10's value.", "zero_point_term_to_add_eV": {"r²SCAN+rVV10": -0.05}}, {"quantity": "adsorption energy", "definition": "The energy of the path's start less that of the reactants apart. It's negative where the gas binds, before it reacts. Only places near the reacting sites were searched.", "eV": {"r²SCAN+rVV10": -0.38, "HSE06-D3(BJ)": -0.48, "rev-vdW-DF2": -0.36, "RPBE": -0.07}, "agreement": "The slab's 3 methods with dispersion agree on the sign, and span 0.12 eV, or 32% of r²SCAN+rVV10's value. RPBE, without dispersion, has the same sign as r²SCAN+rVV10.", "zero_point_term_to_add_eV": {"r²SCAN+rVV10": 0.06}}, {"quantity": "reaction energy", "definition": "The energy of the path's end less that of the reactants apart. It's negative where the step releases energy. The product is the minimum in which this path ends, and may not be the lowest.", "eV": {"r²SCAN+rVV10": -2.33, "HSE06-D3(BJ)": -2.43, "rev-vdW-DF2": -2.08, "RPBE": -1.87}, "agreement": "The slab's 3 methods with dispersion agree on the sign, and span 0.35 eV, or 15% of r²SCAN+rVV10's value. RPBE, without dispersion, has the same sign as r²SCAN+rVV10.", "zero_point_term_to_add_eV": {"r²SCAN+rVV10": 0.08}}], "rate_constants": {"about": "log₁₀ of rates in s⁻¹ over one saddle at one site, by harmonic transition-state theory. Each takes its method's energies, and r²SCAN+rVV10's quantum vibrations of the atoms that the zero-point terms cover, with those under 50 cm⁻¹ raised to that. The spread is that of the methods with dispersion. It isn't the whole error, since tunnelling, other paths, anharmonic motion and the other atoms' entropy are left out. None is given where a barrier is too low for the theory, or from a molecule that the method binds by under 3kT. They haven't been checked against measurements, and aren't rates of growth or etching.", "tables": [{"of": "From the gas over the saddle. It's for a free site and an ideal gas at 1 Torr, and holds while adsorbed molecules mostly desorb again. None is given where they would mostly fill the site.", "rates": [{"celsius": 400, "log10_per_second": {"r²SCAN+rVV10": 4.5, "HSE06-D3(BJ)": null, "rev-vdW-DF2": 4.3, "RPBE": 1.8}}, {"celsius": 600, "log10_per_second": {"r²SCAN+rVV10": 4.0, "HSE06-D3(BJ)": 4.5, "rev-vdW-DF2": 3.8, "RPBE": 1.9}, "spread_in_decades": 0.7}, {"celsius": 800, "log10_per_second": {"r²SCAN+rVV10": 3.7, "HSE06-D3(BJ)": 4.1, "rev-vdW-DF2": 3.6, "RPBE": 2.0}, "spread_in_decades": 0.5}, {"celsius": 1000, "log10_per_second": {"r²SCAN+rVV10": 3.5, "HSE06-D3(BJ)": 3.9, "rev-vdW-DF2": 3.4, "RPBE": 2.1}, "spread_in_decades": 0.5}]}, {"of": "Backwards from the path's end over the saddle.", "rates": [{"celsius": 400, "log10_per_second": {"r²SCAN+rVV10": -1.6, "HSE06-D3(BJ)": -1.6, "rev-vdW-DF2": 0.2, "RPBE": -0.7}, "spread_in_decades": 1.8}, {"celsius": 600, "log10_per_second": {"r²SCAN+rVV10": 1.8, "HSE06-D3(BJ)": 1.7, "rev-vdW-DF2": 3.1, "RPBE": 2.4}, "spread_in_decades": 1.4}, {"celsius": 800, "log10_per_second": {"r²SCAN+rVV10": 3.8, "HSE06-D3(BJ)": 3.8, "rev-vdW-DF2": 4.9, "RPBE": 4.4}, "spread_in_decades": 1.1}, {"celsius": 1000, "log10_per_second": {"r²SCAN+rVV10": 5.3, "HSE06-D3(BJ)": 5.2, "rev-vdW-DF2": 6.2, "RPBE": 5.7}, "spread_in_decades": 1.0}]}]}, "states": {"about": "All of these are r²SCAN+rVV10's, unless a key names another method. An atom's number is its place in the cell, and a bonded neighbour is any atom within about 1.3 times the sum of the covalent radii, which at a saddle can be a mere contact. Energies count from the surface before the step, with any arriving gas far away. An imaginary wavenumber is from DFT's curvature along a direction that the optimiser's model gave, so its size is a lower limit. Stiff vibrations are the harmonic ones above 1300 cm⁻¹, of the atoms around the reacting bonds alone. Bader's charges are left out where their basins were doubtful, and on a slab with covalent bonds between like atoms, where their signs can mislead. Löwdin's are on another scale, and are too positive by the electrons that their orbitals miss, as their mean shows. A slab's gap and edges are those of the whole thin slab at its k-points, surface states and underside included, so they aren't the material's own. Those points omit Γ, so they can overstate even the slab's gap, and serve only to compare states. Where a molecule has no bound empty level, its LUMO is a state of its box. The dipole is the whole cell's, and is positive where its positive end is on top.", "in_order": [{"state": "the surface before the step", "is": "a minimum", "bonded_neighbours_Å": {"Si3": "Si15 2.36, Si17 2.36, Si14 2.36", "Si110": "Si16 2.40, Si2 2.47, Si4 2.47, Si6 2.47"}, "loewdin_charges_e": {"Si3": -0.18, "Si110": 0.15, "mean of all atoms": 0.04}, "gap_eV": {"r²SCAN+rVV10": 0.8, "HSE06-D3(BJ)": 1.12}, "band_edges_from_the_vacuum_eV": {"r²SCAN+rVV10": {"highest_filled": -5.12, "lowest_empty": -4.32}, "HSE06-D3(BJ)": {"highest_filled": -5.25, "lowest_empty": -4.13}}, "dipole_e_Å": -0.23}, {"state": "the arriving gas", "is": "a molecule of H₂S", "lengths_Å": {"S112–H113": 1.34}, "stiff_vibrations_per_cm": [2704, 2718], "bonded_neighbours_Å": {"S112": "H113 1.34, H114 1.34", "H113": "S112 1.34"}, "loewdin_charges_e": {"S112": -0.18, "H113": 0.17, "mean of all atoms": 0.05}, "homo_lumo_gap_eV": {"r²SCAN+rVV10": 6.17, "HSE06-D3(BJ)": 6.45}}, {"state": "the path's start", "is": "a minimum", "energy_eV": -0.38, "lengths_Å": {"S112–Si110": 2.76, "H113–Si3": 2.64, "S112–H113": 1.38}, "stiff_vibrations_per_cm": [2191, 2686], "bonded_neighbours_Å": {"Si3": "Si17 2.35, Si14 2.35, Si15 2.36", "Si110": "Si2 2.43, Si6 2.43, Si16 2.47, Si4 2.53, S112 2.76", "S112": "H114 1.34, H113 1.38, Si110 2.76", "H113": "S112 1.38"}, "loewdin_charges_e": {"Si3": -0.23, "Si110": 0.15, "S112": 0.0, "H113": 0.15, "mean of all atoms": 0.04}, "gap_eV": {"r²SCAN+rVV10": 0.8, "HSE06-D3(BJ)": 1.12}, "dipole_e_Å": 0.08}, {"state": "the saddle", "is": "a saddle", "energy_eV": -0.37, "lengths_Å": {"S112–Si110": 2.62, "H113–Si3": 2.26, "S112–H113": 1.45}, "angles_deg": {"H113–S112–Si110": 91, "S112–H113–Si3": 168}, "imaginary_wavenumber_per_cm": 64, "stiff_vibrations_per_cm": [1476, 2681], "bonded_neighbours_Å": {"Si3": "Si17 2.35, Si14 2.35, Si15 2.36", "Si110": "Si2 2.42, Si6 2.43, Si16 2.50, Si4 2.60, S112 2.62", "S112": "H114 1.34, H113 1.45, Si110 2.62", "H113": "S112 1.45"}, "loewdin_charges_e": {"Si3": -0.2, "Si110": 0.16, "S112": -0.01, "H113": 0.12, "mean of all atoms": 0.04}, "gap_eV": {"r²SCAN+rVV10": 0.78, "HSE06-D3(BJ)": 1.1}, "dipole_e_Å": 0.04}, {"state": "the path's end", "is": "a minimum", "energy_eV": -2.33, "lengths_Å": {"S112–Si110": 2.15, "H113–Si3": 1.49, "S112–H113": 4.73}, "stiff_vibrations_per_cm": [2156, 2664], "bonded_neighbours_Å": {"Si3": "H113 1.49, Si15 2.34, Si17 2.34, Si14 2.34", "Si110": "S112 2.15, Si2 2.45, Si6 2.46, Si4 2.47, Si16 2.66", "S112": "H114 1.35, Si110 2.15", "H113": "Si3 1.49"}, "loewdin_charges_e": {"Si3": 0.16, "Si110": 0.31, "S112": -0.2, "H113": -0.04, "mean of all atoms": 0.04}, "gap_eV": {"r²SCAN+rVV10": 0.72, "HSE06-D3(BJ)": 1.03}, "dipole_e_Å": -0.18}]}, "structures": {"about": "Positions in Å of the reacting groups and the atoms that hold them, with the vacuum along +z. The slab is periodic in its plane, so two bonded atoms may be printed a cell apart. The minima and saddles are r²SCAN+rVV10's.", "the path's start": "Si2 8.93 0.12 17.56; Si3 5.57 1.92 18.15; Si4 12.05 1.92 17.59; Si6 8.93 3.73 17.55; Si14 6.59 0.12 17.04; Si15 3.47 1.92 17.08; Si16 9.98 1.92 16.42; Si17 6.59 3.73 17.04; Si110 9.87 1.93 18.89; S112 8.25 1.84 21.12; H113 7.19 1.85 20.24; H114 8.16 3.17 21.31", "the saddle": "Si2 8.93 0.12 17.55; Si3 5.58 1.92 18.11; Si4 12.03 1.92 17.61; Si6 8.93 3.73 17.55; Si14 6.60 0.10 17.02; Si15 3.45 1.92 17.09; Si16 9.98 1.92 16.42; Si17 6.59 3.75 17.02; Si110 9.79 1.93 18.91; S112 8.03 1.82 20.86; H113 6.94 1.85 19.91; H114 7.93 3.14 21.09", "the path's end": "Si2 9.01 0.17 17.65; Si3 5.55 1.92 17.77; Si4 12.00 1.92 17.65; Si6 9.00 3.68 17.64; Si14 6.68 0.02 17.03; Si15 3.34 1.92 17.01; Si16 9.99 1.92 16.41; Si17 6.68 3.83 17.03; Si110 9.98 1.92 19.07; S112 9.84 1.80 21.21; H113 5.53 1.93 19.26; H114 10.34 3.03 21.40"}, "run_times": ["relaxations with the learned potential PET-MAD and D3(BJ) (111 atoms): 31 s on 8 vCPUs (AMD EPYC).", "search for the step's paths with the learned potential PET-MAD and D3(BJ) (114 atoms): 1,944 s on 16 vCPUs (AMD EPYC).", "r²SCAN+rVV10 relaxation in our DFT code, with the learned potential PET-MAD choosing the steps, 6 runs (111 to 114 atoms): 49 to 355 s each on 16 vCPUs (AMD EPYC, Intel Xeon).", "r²SCAN+rVV10 single point in our DFT code, with a search for lower electronic states, 9 runs (111 to 114 atoms): 172 to 837 s each on 16 vCPUs (AMD EPYC, Intel Xeon).", "r²SCAN+rVV10 relaxation of a molecule in our DFT code, with the learned potential PET-MAD choosing the steps (3 atoms): 16 s on 8 vCPUs (AMD EPYC).", "r²SCAN+rVV10 single point of a molecule in our DFT code, with a search for lower electronic states (3 atoms): 17 s on 8 vCPUs (AMD EPYC).", "r²SCAN+rVV10 search for saddles and their ends in our DFT code, with the learned potential PET-MAD choosing the steps (114 atoms): 3,643 s on 16 vCPUs (Intel Xeon).", "rev-vdW-DF2 single point of a molecule in our DFT code, with a search for lower electronic states (3 atoms): 11 s on 8 vCPUs (AMD EPYC).", "RPBE single point of a molecule in our DFT code, with a search for lower electronic states (3 atoms): 8 s on 8 vCPUs (AMD EPYC).", "HSE06-D3(BJ) single point of a molecule in our DFT code, with a search for lower electronic states (3 atoms): 14 s on 8 vCPUs (AMD EPYC).", "rev-vdW-DF2 single point in our DFT code, with a search for lower electronic states (111 atoms): 143 s on 16 vCPUs (AMD EPYC).", "RPBE single point in our DFT code, with a search for lower electronic states (111 atoms): 91 s on 16 vCPUs (AMD EPYC).", "HSE06-D3(BJ) single point in our DFT code, with a search for lower electronic states (111 atoms): 20 s on one H200.", "rev-vdW-DF2 single points on 3 structures in our DFT code, with a search for lower electronic states (114 atoms): 460 s on 16 vCPUs (AMD EPYC).", "RPBE single points on 3 structures in our DFT code, with a search for lower electronic states (114 atoms): 357 s on 16 vCPUs (AMD EPYC).", "HSE06-D3(BJ) single points on 3 structures in our DFT code, with a search for lower electronic states (114 atoms): 57 s on one H100.", "r²SCAN+rVV10 force constants by finite differences in our DFT code, 4 runs (111 to 114 atoms): 682 to 2,618 s each on 16 vCPUs (AMD EPYC, Intel Xeon).", "r²SCAN+rVV10 force constants by finite differences in our DFT code (3 atoms): 31 s on 8 vCPUs (AMD EPYC)."]}